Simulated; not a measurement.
{"formula": "Ba2SmOsO6", "space_group": "Fm-3m", "property": "effective masses", "method": {"name": "r²SCAN without spin–orbit coupling or phonons, as the bare bands' conductivity masses, averaged over each edge's carriers at 300 K", "program": "Our DFT code and BoltzTraP2 26.3.1", "known_error": "We have no test on magnets, whose masses depend strongly on the functional."}, "notes": ["The distance to the next band is the least at one k-point, among the states within 0.1 eV of the edge.", "The masses are averaged over magnetic domains.", "Spin–orbit coupling on its heavy atoms can change the masses markedly.", "Real 4f levels, which are left out, can lie within the gap, and then take the place of a band edge.", "The moments are held in their order, which a real crystal may have lost at 300 K. Another order, even of nearly the same energy, can halve or double a heavy mass.", "The remaining notes are on the crystal's structure and ground state.", "Sm is calculated as trivalent, with its 4f electrons held in the core, so their moment and levels are left out. Its PAW file is pslibrary's, regenerated with an added f projector that was set by agreement with VASP.", "The ground state's values with spin–orbit coupling are our DFT code's without it, plus the changes that VASP finds in r²SCAN, since our DFT code can't add it with our PAW files that hold 4f electrons in the core.", "The magnetic orders were compared without spin–orbit coupling, which is strong on Os, and can change which is lowest.", "r²SCAN can choose the wrong magnetic order, or give one to a crystal that really has none."], "caution": "Some of these results are doubtful; see the notes after them.", "structure": {"cell": {"a": 8.473}, "sites": [["Ba", "8c", 0.25, 0.25, 0.25], ["Sm", "4a", 0, 0, 0], ["Os", "4b", 0.5, 0.5, 0.5], ["O", "24e", 0.2685, 0, 0]], "relaxed_in": "r²SCAN", "starting_structure": "a calculated one from the Materials Project"}, "values": {"electron_mass_mₑ": 0.73, "electron_density_of_states_mass_mₑ": 1.4, "effective_density_of_conduction_states_at_300_K_per_cm3": 4.3e+19, "distance_to_the_next_conduction_band_of_its_spin_eV": 0.63, "hole_mass_mₑ": 2.2, "hole_density_of_states_mass_mₑ": 3.3, "effective_density_of_valence_states_at_300_K_per_cm3": 1.5e+20, "distance_to_the_next_valence_band_of_its_spin_eV": 0.32}, "ground_state": {"method": "r²SCAN", "program": "our DFT code", "energy_above_hull_meV_per_atom": 0, "magnetic_order_without_4f_moments": "antiferromagnetic"}, "notes_on_the_results": {"notes": ["The gap of these bands, 0.72 eV, is well under HSE06's, 1.88, so their edges may be other states than the real ones, or have other shapes.", "The magnetic cell is twice as large as the crystal's primitive cell. That folds the bands, so the next band can be the same one, brought from another wavevector.", "The remaining notes are on the crystal's structure and ground state.", "Without a U, the gap in r²SCAN of a compound with moments on an open d shell can be several times too narrow."]}, "run_times": {"this_property": ["Our DFT code, r²SCAN single point with band energies, 5 runs (20 atoms, 150 k-points, spin-polarised): from 16 s (bands at 30 k-points) to 49 s (bands at 130 k-points) on 16 vCPUs (AMD EPYC), summing to 3.0 min.", "BoltzTraP2, band interpolation and Boltzmann transport (20 atoms, 8 bands, 327 irreducible k-points): 4 s on 4 vCPUs (AMD EPYC).", "Together these used 49 vCPU-minutes."]}}